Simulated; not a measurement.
{"formula": "La6Pd2O", "space_group": "P2_1/c", "property": "Bader charges", "method": {"name": "r²SCAN, with Bader's analysis of the density", "program": "our DFT code", "known_error": "In our tests on over 100 crystals, our DFT code's and VASP's mean charges of an element differed by 0.01 e in the median, and by about 0.3 e at most, in perchlorates, where our DFT code's match a calculation with all the electrons."}, "notes": ["Sites are numbered by element in the order of the structure's list, and are given only where an element's atoms differ by 0.05 e or more.", "A Bader charge is not an oxidation state: in a salt it's usually smaller, and in an alloy it also counts how the atoms share the space.", "Our own script averages the atoms' charges, and gives any maximum of the density on a bond between two like atoms of a non-metal or metalloid to those atoms.", "Electrons between the atoms, as in an electride, count as an atom's unless the density has a maximum there."], "caution": "The crystal's structure or ground state is in some doubt; see the notes after the results.", "structure": {"cell": {"a": 6.742, "b": 7.351, "c": 12.468, "beta": 123.36}, "sites": [["La", "4e", 0.1043, 0.183, 0.4373], ["La", "4e", 0.2576, 0.6677, 0.4387], ["La", "4e", 0.3748, 0.0333, 0.2368], ["Pd", "4e", 0.1808, 0.1148, 0.7498], ["O", "2a", 0, 0, 0]], "relaxed_in": "r²SCAN", "starting_structure": "a calculated one from the Alexandria database"}, "values": {"mean_charges_e": {"La": 0.88, "Pd": -1.92, "O": -1.45}, "charges_of_unlike_sites_e": {"La1": 0.75, "La2": 0.95, "La3": 0.95}, "mean_basin_volumes_Å3": {"La": 30.0, "Pd": 32.3, "O": 13.7}}, "ground_state": {"method": "r²SCAN", "program": "our DFT code", "energy_above_hull_meV_per_atom": 35, "magnetic_order": "ferromagnetic", "kind_of_order_is_decided_in_this_method": false}, "notes_on_the_results": {"notes": ["The remaining notes are on the crystal's structure and ground state.", "The magnetic order is undecided, since the lowest states are too close to rank with confidence. DFT often gives a metal weak moments that the real one lacks, so this one's may not be real."]}, "run_times": {"this_property": ["Our DFT code, r²SCAN single point with Bader charges, 2 runs (18 atoms, 180 k-points, spin-polarised): 3.7 to 8.3 min each on 16 vCPUs (Intel Xeon)."]}}